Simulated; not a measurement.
{"formula": "TiVFe", "space_group": "Amm2", "property": "relaxed structure and formation energy", "method": {"name": "r²SCAN", "program": "dft", "known_error": "On magnetic metals in our tests, it missed measured formation enthalpies by 0.08 eV per atom and volumes by 2% on average. Its competing phases and elements may have used any of our builds. Put on one zero, their energies agreed within 0.13 meV per atom in nine of ten, but about one magnetic run in fifty ended in another state."}, "notes": ["A learned potential took the relaxation's first steps, and DFT finished it. No distortion of lower symmetry was looked for, except any that an order of spins or orbitals brings, so the crystal may be unstable against one.", "The hull is built from a list of measured and predicted phases of these elements, in the same method. Most of those were relaxed by a learned potential and then loosely by DFT, which in a few left the potential's cell as it was.", "In our tests the cohesive energies of 22 transition metals missed by 0.4 eV per atom on average, and a compound carries its elements' errors in proportion.", "The states at the Fermi level are averaged over about 0.1 eV.", "A label such as Ti1 counts that element's sites, in the structure's order.", "The formation energy is relative to ω-Ti (lower in r²SCAN than its usual form), bcc V and ferromagnetic bcc Fe.", "Our list of phases has no other structure of this formula, so none was compared.", "r²SCAN puts the magnetic metals Cr, Fe and Co too low in energy beside many of their compounds, so one that has been made can seem unstable, most of all where that element is among its competing phases. In our tests, the formation energies of CoSb, Co₂P, Zr₂Co, HfCo₂, FeGe, FeSi and Cr₃Si lay about 0.1 to 0.2 eV per atom above measured ones, but those of Pt's alloys with Cr or Fe (CrPt₃, FePt, FePt₃ and Fe₃Pt) lay about as far below.", "r²SCAN can give a metal moments that are too large, or that the real one lacks, and can choose the wrong order."], "values": {"formation_energy_eV_per_atom": -0.119, "energy_above_hull_meV_per_atom": 35, "cohesive_energy_eV_per_atom": 4.79, "band_gap_eV": 0.0, "states_at_fermi_level_per_eV_per_atom": 0.58, "unenhanced_sommerfeld_coefficient_mJ_per_K2_per_mol_of_atoms": 1.36, "density_g_per_cm3": 6.26, "volume_Å3_per_atom": 13.68, "magnetic_order": "antiferromagnetic", "kind_of_order_is_decided_in_this_method": true, "net_moment_μB_per_formula_unit": 0.0, "dimensions_of_bonding": 3, "is_polar": true, "nearest_neighbours_Å": {"Fe–Fe": 2.36, "V–Fe": 2.36, "Ti–Fe": 2.8, "Ti–V": 2.82}, "neighbours": {"Ti1": "5 Fe (2 at 2.80, 1 at 2.81 and 2 at 2.89 Å), 7 V at 2.83 to 2.91 Å and 4 Ti (1 at 2.95, 2 at 3.02 and 1 at 3.03 Å)", "Ti2": "5 V (1 at 2.82, 2 at 2.86 and 2 at 2.89 Å), 7 Fe at 2.82 to 2.90 Å and 4 Ti (1 at 2.89, 1 at 2.95 and 2 at 3.02 Å)", "V1": "4 Fe (3 at 2.42 and 1 at 2.44 Å), 2 V at 2.52 Å and 6 Ti (1 at 2.82, 2 at 2.85 and 3 at 2.89 Å) [icosahedron]", "V2": "2 Fe at 2.36 and 2.51 Å, 4 V (1 at 2.40, 2 at 2.52 and 1 at 2.53 Å) and 6 Ti (2 at 2.83, 2 at 2.86 and 2 at 2.91 Å) [icosahedron]", "Fe1": "6 V (2 at 2.36, 2 at 2.42 and 2 at 2.51 Å) and 6 Ti (4 at 2.89 and 2 at 2.90 Å) [icosahedron]", "Fe2 and Fe3": "4 Fe at 2.36 to 2.54 Å, 2 V at 2.42 to 2.44 Å and 6 Ti at 2.80 to 2.86 Å [icosahedron]"}, "lowest_mixture_of_other_formulas": [{"formula": "TiFe", "space_group": "Pm-3m", "share_of_atoms": 0.632, "formation_energy_eV_per_atom": -0.228, "structure_is_from": "the Materials Project"}, {"formula": "V17Fe", "space_group": "Cmmm", "share_of_atoms": 0.316, "formation_energy_eV_per_atom": -0.027, "structure_is_from": "our own calculations"}, {"formula": "TiV2", "space_group": "I4/mmm", "share_of_atoms": 0.053, "formation_energy_eV_per_atom": -0.016, "structure_is_from": "Alexandria"}], "energy_above_that_mixture_meV_per_atom": 35}, "structure": {"cell": {"a": 7.931, "b": 4.927, "c": 8.399}, "sites": [["Ti", "4c", 0.1913, 0, 0], ["Ti", "4c", 0.3181, 0, 0.3307], ["V", "4c", 0.2543, 0, 0.6606], ["V", "4d", 0, 0.2432, 0.2585], ["Fe", "2a", 0, 0, 0.5006], ["Fe", "2b", 0.5, 0, 0.8362], ["Fe", "4e", 0.5, 0.2425, 0.0792]], "relaxed_in": "r²SCAN", "before_relaxation": {"source": "a guess, made by putting other elements into another crystal's structure, and relaxing or resizing it with learned potentials", "space_group": "Amm2", "cell": {"a": 7.949, "b": 4.953, "c": 8.454}, "sites": [["Ti", "4c", 0.1915, 0, 0], ["Ti", "4c", 0.3185, 0, 0.3322], ["V", "4c", 0.2568, 0, 0.6652], ["V", "4d", 0, 0.2423, 0.2587], ["Fe", "2a", 0, 0, 0.5023], ["Fe", "2b", 0.5, 0, 0.8379], ["Fe", "4e", 0.5, 0.2416, 0.0799]]}}, "notes_on_the_results": {"notes": ["The relaxed crystal is itself among the listed phases, one built by analogy with a form of ZrVFe."]}, "run_times": {"relaxation_and_ground_state": ["The learned potential PET-OMat, first guess at the structure, which DFT may not use (12 atoms): 11 s on 4 vCPUs (AMD EPYC).", "r²SCAN single point (12 atoms, 75 k-points, spin-polarised): 2.2 min on 4 vCPUs (Intel Xeon).", "r²SCAN single point, 3 runs (spin-polarised, light settings): from 30 s (12 atoms, 256 k-points) to 3.2 min (24 atoms, 160 k-points) on 16 vCPUs, summing to 4.2 min.", "r²SCAN relaxation, 5 runs: from 23 s (12 atoms, 256 k-points, spin-polarised, 6 steps) to 3.8 min (24 atoms, 128 k-points, spin-polarised, 8 steps) on 16 vCPUs, summing to 7.7 min.", "r²SCAN single point (12 atoms, 288 k-points, light settings): 35 s on 4 vCPUs (Intel Xeon).", "r²SCAN single point, 26 runs (spin-polarised): from 8 s (12 atoms, 256 k-points, light settings) to 8.3 min (24 atoms, 144 k-points, light settings) on 16 vCPUs, summing to 40 min.", "r²SCAN single point with band energies (24 atoms, 300 k-points, bands at 146 k-points, spin-polarised): 74 s on 16 vCPUs (AMD EPYC).", "Together these used 14 vCPU-hours."]}}